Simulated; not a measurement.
{"material": "amorphous SiO₂/largely crystalline HfO₂ with an oxide layer of 50% Ra and 50% Zr", "family": "dipole layers between amorphous silica and largely crystalline hafnia", "design": {"dopant": "Zr", "codopant": "Ra", "share": 50}, "added_cations_1e14_per_cm2": {"Ra": 3.63, "Zr": 3.63}, "method": "Learned potentials made this structure. NEP89 quenched the two films, and PET-MAD relaxed them, and then, with every mass set to 25 u, melted the middle of the stack at 5000 K, held it at 3200 K for 4.5 ps, cooled it to 1400 K in 9 ps and then to 100 K, and relaxed it. r²SCAN at 500 eV (PAW, Γ point, dipole correction) then relaxed it for up to 12 steps, towards 0.12 eV/Å. Atoms tagged 0 stayed where the potentials put them, and those tagged 2 moved as one body. The undoped stacks' and crystalline oxides' values were calculated beforehand in the DFT code, with the same PAW files. A threshold shift is the vacuum step of a blank, which is the same stack with a layer of HfO₂, less this stack's.", "check_against_measurements": "This method missed its check: for six elements, differences between mean shifts were 0.32 V off, where 0.25 was allowed and predicting no change gives 0.44. That supports a large change's direction, and not its size. The other quantities are unchecked. No measured shift was compared for Ra. No measured shift was compared for Zr.", "limits": "There is no silicon channel, gate metal or fixed charge, and the layer was put at the interface by hand. The potentials have no explicit long-range electrostatics. PET-MAD's energies favour large dipoles more than r²SCAN's do, so it probably exaggerates differences between layers. The slab's free faces can set its gap. The melt's height is fixed by an assumed volume for each oxide, which the added thickness mostly repeats.", "note": "This is one small glass. Its step scatters from glass to glass by 0.6 to 1.2 V, depending on the layer, so only the mean of many is a prediction. A state's shares are as the DFT code divides it among the atoms, and another division would give other shares.", "zero_of_the_shifts": "The blank only adds HfO₂ to HfO₂, which should shift nothing, yet its vacuum step lies 0.26 ± 0.05 V from that of the stack with no layer, for an unknown cause. So the zero of these shifts is unsure by about that much, and those from the blank were mostly more negative than the measured ones.", "threshold_shift_of_all_cells_V": {"mean": -0.737, "standard_error": 0.071, "cells": 128, "mean_from_the_stack_with_no_layer": -0.472}, "r2SCAN": {"vacuum_step_hafnia_less_silica_eV": -0.959, "slab_gap_eV": 4.128, "highest_filled_state_shares": {"O": 0.95, "Si": 0.0, "Hf": 0.05, "Zr": 0.0, "Ra": 0.0}, "lowest_empty_state_shares": {"O": 0.48, "Si": 0.0, "Hf": 0.37, "Zr": 0.04, "Ra": 0.11}, "threshold_shift_V": -0.882, "largest_force_left_eV_per_angstrom": 0.09, "dopants": {"Ra": {"effective_coordination_number": 6.14, "oxygen_bond_angstrom": 2.822, "share_of_its_oxygens_on_Si": 0.24, "share_of_its_oxygens_on_Hf": 0.86}, "Zr": {"effective_coordination_number": 4.11, "oxygen_bond_angstrom": 2.022, "share_of_its_oxygens_on_Si": 0.44, "share_of_its_oxygens_on_Hf": 0.44}}, "Si_O_Si_bridges": 42, "oxygens_on_one_Si": 12, "O_O_bonds": 0}, "structure_from_the_learned_potentials": {"cell_angstrom": [10.5, 10.5, 30.0], "elements": "O Si O Si O O Si Si O Si O Si O O O O Si O O O O Si Si O O O Si O O O O O Si O O O O Si O O O O Si O O Si Si Si O O O Si O O Si O O O O O O Si Si O O O O O Si Si Si Si O Hf O O Hf O O O Hf Hf O O O Hf O Hf O Hf O O Hf O O O O Hf O O O O O Hf Hf O O Hf Hf O O Hf Hf O Hf O O Hf O O O O O O O O Hf O Hf O Hf O O O O O O Hf O O O Hf Hf Hf O Zr Zr O O Ra Zr Zr O O O O O O Ra O O O Ra Ra", "tags": "00111000011111000101011110011001010101110110101111110011011000000000001111222222211212111121222212111111212122222222212111122221112212121111211111111111111111111111", "positions_angstrom": [[10.264, 2.8, 5.549], [2.263, 7.018, 7.093], [6.381, 6.134, 12.307], [6.701, 9.672, 12.484], [4.161, 7.149, 10.832], [3.798, 2.827, 8.338], [10.419, 5.594, 7.589], [8.931, 3.667, 6.058], [3.517, 6.931, 6.09], [5.01, 7.057, 12.228], [6.026, 2.169, 9.715], [4.39, 2.499, 9.815], [8.23, 4.306, 11.651], [4.122, 0.889, 10.194], [2.628, 7.058, 8.674], [5.298, 7.05, 7.914], [6.586, 6.3, 8.506], [8.165, 9.141, 12.963], [7.691, 7.498, 8.571], [8.689, 6.677, 10.831], [1.378, 5.684, 6.91], [1.166, 2.458, 16.79], [5.161, 10.258, 14.923], [9.058, 2.413, 9.995], [10.315, 1.633, 17.264], [4.754, 1.205, 6.397], [3.985, 2.627, 6.734], [6.585, 10.274, 10.961], [1.67, 2.469, 15.263], [5.816, 10.239, 8.368], [1.142, 0.468, 6.179], [3.977, 6.658, 13.37], [9.658, 3.0, 8.619], [1.095, 8.648, 13.664], [2.437, 2.69, 6.186], [1.506, 2.885, 10.743], [10.167, 6.987, 8.365], [7.464, 5.651, 11.208], [3.903, 3.627, 10.896], [6.046, 0.192, 13.636], [7.506, 3.908, 5.272], [1.665, 8.328, 10.68], [5.716, 0.522, 9.818], [3.308, 9.922, 7.489], [10.129, 2.416, 12.392], [5.055, 7.336, 6.327], [0.656, 9.476, 10.061], [9.055, 7.507, 9.45], [6.516, 5.524, 9.91], [7.749, 1.879, 12.443], [9.635, 8.89, 10.022], [2.394, 4.133, 11.362], [1.452, 8.335, 6.585], [1.031, 9.946, 8.586], [2.633, 7.051, 10.269], [0.525, 0.321, 10.95], [5.306, 8.948, 6.103], [2.057, 5.596, 10.744], [5.583, 8.521, 12.536], [5.923, 6.235, 5.461], [10.247, 4.506, 8.771], [1.723, 9.815, 7.164], [6.281, 4.722, 6.033], [6.855, 5.044, 7.522], [4.933, 3.802, 6.105], [8.547, 2.899, 7.441], [9.44, 5.187, 6.368], [0.447, 2.175, 8.034], [0.943, 2.064, 6.464], [4.836, 10.209, 7.062], [0.99, 1.673, 11.689], [8.7, 2.776, 11.518], [9.093, 7.539, 19.707], [0.958, 0.729, 19.331], [0.516, 6.459, 24.665], [0.51, 8.901, 24.727], [9.265, 2.513, 24.304], [2.261, 6.508, 22.706], [4.011, 6.458, 24.663], [2.262, 1.261, 22.722], [2.261, 7.754, 24.295], [1.753, 10.399, 14.283], [3.698, 9.552, 14.656], [9.262, 9.233, 22.913], [4.346, 2.666, 20.225], [5.764, 2.513, 24.304], [0.85, 2.469, 20.43], [5.738, 4.224, 20.466], [10.258, 0.298, 14.514], [9.005, 9.596, 19.973], [5.759, 6.512, 22.706], [2.519, 9.999, 19.069], [0.515, 5.096, 23.188], [2.262, 3.979, 22.907], [7.513, 8.901, 24.728], [0.513, 3.658, 24.723], [2.427, 4.879, 18.854], [9.262, 7.757, 24.297], [5.716, 5.093, 18.787], [2.01, 1.204, 12.823], [9.291, 1.127, 19.546], [7.192, 2.562, 17.399], [9.227, 4.084, 19.408], [9.758, 10.166, 16.608], [4.012, 10.347, 23.204], [5.208, 0.28, 18.584], [9.265, 6.509, 22.71], [8.931, 3.641, 17.242], [7.514, 10.349, 23.207], [5.764, 3.983, 22.909], [7.514, 1.216, 24.681], [2.263, 2.511, 24.305], [0.512, 10.348, 23.205], [9.266, 3.979, 22.905], [7.516, 5.095, 23.186], [0.516, 1.214, 24.681], [4.011, 8.899, 24.725], [9.108, 2.548, 20.771], [4.014, 1.213, 24.68], [10.127, 6.047, 13.968], [3.978, 5.079, 21.123], [7.49, 5.204, 21.12], [7.077, 2.566, 20.619], [5.764, 9.237, 22.917], [7.516, 3.658, 24.719], [5.763, 1.265, 22.722], [5.762, 7.755, 24.295], [8.089, 0.621, 15.724], [6.662, 0.638, 17.201], [0.63, 5.188, 21.061], [4.012, 5.095, 23.188], [2.262, 9.234, 22.914], [8.014, 9.858, 18.03], [9.264, 1.26, 22.724], [0.306, 10.101, 20.955], [7.511, 6.46, 24.659], [5.973, 9.366, 16.009], [2.372, 3.886, 20.445], [4.189, 10.267, 21.156], [10.478, 9.587, 18.412], [4.012, 3.656, 24.721], [9.278, 5.829, 20.591], [3.359, 10.157, 17.335], [5.564, 0.96, 20.532], [4.813, 1.012, 15.964], [9.745, 8.001, 13.842], [3.581, 7.151, 15.251], [7.361, 10.278, 20.967], [2.265, 1.888, 17.873], [0.702, 6.689, 17.59], [8.803, 1.621, 14.158], [0.806, 4.483, 14.51], [8.724, 5.51, 17.081], [1.556, 10.2, 16.318], [3.393, 8.204, 17.131], [9.306, 3.299, 15.081], [2.082, 5.785, 15.473], [9.535, 8.332, 15.782], [4.288, 3.864, 16.954], [1.993, 4.213, 12.939], [5.007, 6.147, 15.947], [0.565, 3.994, 16.926], [6.827, 7.194, 17.476], [3.365, 7.87, 20.502]]}, "structure_after_r2SCAN": {"cell_angstrom": [10.5, 10.5, 30.0], "elements": "O Si O Si O O Si Si O Si O Si O O O O Si O O O O Si Si O O O Si O O O O O Si O O O O Si O O O O Si O O Si Si Si O O O Si O O Si O O O O O O Si Si O O O O O Si Si Si Si O Hf O O Hf O O O Hf Hf O O O Hf O Hf O Hf O O Hf O O O O Hf O O O O O Hf Hf O O Hf Hf O O Hf Hf O Hf O O Hf O O O O O O O O Hf O Hf O Hf O O O O O O Hf O O O Hf Hf Hf O Zr Zr O O Ra Zr Zr O O O O O O Ra O O O Ra Ra", "tags": "00111000011111000101011110011001010101110110101111110011011000000000001111222222211212111121222212111111212122222222212111122221112212121111211111111111111111111111", "positions_angstrom": [[10.264, 2.8, 5.549], [2.263, 7.018, 7.093], [6.348, 6.149, 12.304], [6.68, 9.734, 12.474], [4.173, 7.175, 10.801], [3.798, 2.827, 8.338], [10.419, 5.594, 7.589], [8.931, 3.667, 6.058], [3.517, 6.931, 6.09], [4.989, 7.103, 12.222], [6.005, 2.186, 9.703], [4.37, 2.503, 9.824], [8.214, 4.323, 11.632], [4.112, 0.889, 10.182], [2.628, 7.058, 8.674], [5.298, 7.05, 7.914], [6.586, 6.3, 8.506], [8.151, 9.237, 12.954], [7.691, 7.498, 8.571], [8.669, 6.689, 10.828], [1.378, 5.684, 6.91], [1.068, 2.503, 16.772], [5.061, 10.316, 14.872], [9.031, 2.416, 9.973], [10.219, 1.675, 17.253], [4.754, 1.205, 6.397], [3.985, 2.627, 6.734], [6.59, 10.304, 10.935], [1.601, 2.476, 15.25], [5.816, 10.239, 8.368], [1.142, 0.468, 6.179], [3.917, 6.754, 13.334], [9.658, 3.0, 8.619], [1.065, 8.726, 13.684], [2.437, 2.69, 6.186], [1.467, 2.915, 10.716], [10.167, 6.987, 8.365], [7.439, 5.667, 11.214], [3.872, 3.617, 10.908], [5.981, 0.249, 13.595], [7.506, 3.908, 5.272], [1.668, 8.338, 10.676], [5.707, 0.54, 9.809], [3.308, 9.922, 7.489], [10.084, 2.412, 12.352], [5.055, 7.336, 6.327], [0.659, 9.485, 10.064], [9.054, 7.511, 9.452], [6.504, 5.532, 9.907], [7.691, 1.902, 12.393], [9.642, 8.89, 10.02], [2.361, 4.144, 11.366], [1.452, 8.335, 6.585], [1.031, 9.946, 8.586], [2.639, 7.063, 10.271], [0.518, 0.337, 10.933], [5.306, 8.948, 6.103], [2.06, 5.612, 10.738], [5.598, 8.552, 12.498], [5.923, 6.235, 5.461], [10.247, 4.506, 8.771], [1.723, 9.815, 7.164], [6.281, 4.722, 6.033], [6.855, 5.044, 7.522], [4.933, 3.802, 6.105], [8.547, 2.899, 7.441], [9.44, 5.187, 6.368], [0.447, 2.175, 8.034], [0.943, 2.064, 6.464], [4.836, 10.209, 7.062], [0.96, 1.703, 11.67], [8.667, 2.788, 11.493], [8.879, 7.584, 19.655], [0.783, 0.784, 19.313], [0.29, 6.525, 24.618], [0.285, 8.966, 24.68], [9.04, 2.578, 24.257], [2.036, 6.574, 22.66], [3.786, 6.523, 24.617], [2.037, 1.326, 22.676], [2.036, 7.82, 24.249], [1.702, 10.502, 14.295], [3.622, 9.601, 14.566], [9.036, 9.299, 22.866], [4.14, 2.748, 20.16], [5.539, 2.578, 24.257], [0.644, 2.528, 20.388], [5.543, 4.288, 20.421], [10.197, 0.354, 14.496], [8.806, 9.646, 19.917], [5.534, 6.578, 22.659], [2.373, 10.09, 19.083], [0.289, 5.161, 23.141], [2.037, 4.044, 22.86], [7.288, 8.966, 24.682], [0.288, 3.723, 24.676], [2.248, 4.96, 18.823], [9.037, 7.822, 24.25], [5.602, 5.144, 18.757], [1.993, 1.262, 12.793], [9.094, 1.183, 19.496], [7.067, 2.623, 17.287], [9.03, 4.13, 19.349], [9.656, 10.204, 16.582], [3.787, 10.413, 23.158], [5.083, 0.384, 18.527], [9.04, 6.574, 22.663], [8.819, 3.693, 17.194], [7.288, 10.414, 23.16], [5.539, 4.049, 22.862], [7.289, 1.281, 24.634], [2.038, 2.576, 24.258], [0.287, 10.413, 23.158], [9.041, 4.044, 22.858], [7.291, 5.16, 23.139], [0.291, 1.279, 24.634], [3.785, 8.965, 24.678], [8.909, 2.593, 20.725], [3.789, 1.279, 24.633], [10.087, 6.105, 13.931], [3.772, 5.149, 21.079], [7.287, 5.251, 21.085], [6.877, 2.62, 20.577], [5.538, 9.303, 22.87], [7.291, 3.723, 24.672], [5.538, 1.33, 22.676], [5.537, 7.821, 24.249], [8.01, 0.663, 15.688], [6.552, 0.69, 17.129], [0.406, 5.237, 21.016], [3.787, 5.16, 23.141], [2.036, 9.299, 22.867], [7.881, 9.905, 17.978], [9.038, 1.325, 22.677], [0.074, 10.169, 20.928], [7.286, 6.526, 24.612], [5.899, 9.438, 15.944], [2.193, 3.94, 20.376], [4.004, 10.333, 21.116], [10.335, 9.636, 18.393], [3.787, 3.722, 24.674], [9.064, 5.873, 20.537], [3.241, 10.245, 17.382], [5.358, 1.025, 20.481], [4.702, 1.077, 15.898], [9.73, 8.053, 13.819], [3.479, 7.233, 15.235], [7.152, 10.317, 20.91], [2.154, 1.976, 17.882], [0.558, 6.732, 17.577], [8.726, 1.646, 14.129], [0.751, 4.54, 14.522], [8.606, 5.532, 16.97], [1.476, 10.286, 16.312], [3.305, 8.304, 17.118], [9.218, 3.326, 15.019], [2.003, 5.834, 15.438], [9.488, 8.38, 15.749], [4.221, 3.868, 16.898], [1.936, 4.233, 12.927], [4.882, 6.22, 15.894], [0.455, 4.035, 16.848], [6.731, 7.253, 17.402], [3.167, 7.872, 20.492]]}, "run_times": ["melt and quench of 2 cells with the learned potential PET-MAD, 64 runs (164 atoms): 1,951 to 5,797 s each on 4 vCPUs (AMD EPYC, Intel Xeon).", "r²SCAN relaxation, 128 runs (164 atoms): 260 to 1,866 s each on 16 vCPUs (AMD EPYC, Intel Xeon).", "HSE06 single point, 4 runs (164 atoms): 632 to 1,075 s each on 16 vCPUs (AMD EPYC, Intel Xeon)."]}